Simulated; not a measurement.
{"formula": "Ta", "space_group": "Im-3m", "property": "surface energy and work function", "of": {"face": "(1 0 0)", "termination": "Ta, with Ta at 1.65 Å beneath it as cut"}, "method": {"name": "r²SCAN on a slab", "program": "dft", "known_error": "In our r²SCAN tests, work functions were 0.2 eV too low on average and up to 0.7 (37 faces of 16 crystals), and five elements' mean surface energies within 21% of measurement; compounds' are untested."}, "notes": ["The surface stress is rough: in our test on one face of a metal, it went from 0.8 to 1.9 N/m with the mesh and the thickness.", "The cut breaks 54.9 Ta–Ta (2.86 to 3.30 Å) bonds per nm², for the two new faces together.", "The slab is bare and stoichiometric. A learned potential (PET-OMat) chose its cut and starting positions, from which r²SCAN relaxed it. A reconstruction may have been missed, and no other thickness was tried.", "The values leave out spin–orbit coupling.", "The remaining notes are on the crystal's structure and ground state.", "A real form can lie above another if it is made at high pressure or temperature. DFT can also misrank two forms, as r²SCAN puts rutile above anatase, and hcp Co above bcc."], "caution": "The crystal's structure or ground state is in some doubt; see the notes after the results.", "structure": {"cell": {"a": 3.305}, "sites": [["Ta", "2a", 0, 0, 0]], "relaxed_in": "r²SCAN", "starting_structure": "a measured one from the Crystallography Open Database", "slab": {"atoms": 9, "thickness_A": 14.9, "surface_cell": {"a": 3.3, "b": 3.3, "gamma": 90.0}}}, "values": {"surface_energy_J_per_m2": 2.67, "work_function_eV": 3.77, "tensile_surface_stress_averaged_over_directions_N_per_m": 1.6, "outer_atoms_move_out_from_slab_middle_A": {"Ta": -0.18}}, "measured": ["The measured work function is 4.25 eV, on a polycrystal (quoted by Tran et al., arXiv:1902.07811, 2019).", "The measured work function is 4.1 eV, on the (100) face, on a single crystal (quoted by Tran et al., arXiv:1902.07811, 2019).", "The measured work function is 4.74 eV, on the (110) face, on a single crystal (quoted by Tran et al., arXiv:1902.07811, 2019).", "The measured work function is 4.45 eV, on the (211) face, on a single crystal (quoted by Tran et al., arXiv:1902.07811, 2019).", "A measured value depends on the face, and on how clean and flat the surface was.", "Measured on Ta (bcc, Im-3m): mean surface energy 2.9 J/m² (best value, extrapolated to 0 K).", "Measured on Ta (Im-3m): mean surface energy 2.5 J/m² (at the melting point).", "Measured on Ta (Im-3m): mean surface energy 2.5 J/m² (solid-vapor, at the melting point).", "Measured: work function 4.1 eV (single crystal, (100) face, value recommended in a review of measurements)."], "ground_state": {"method": "r²SCAN", "program": "dft", "energy_above_hull_meV_per_atom": 9, "magnetic_order": "none"}, "notes_on_the_results": {"notes": ["The remaining notes are on the crystal's structure and ground state.", "The crystal lies 9 meV per atom above another structure of this formula, a measured one (COD 2105715) in space group P-42_1m."]}, "run_times": {"this_property": ["The learned potential PET-OMat, screening and relaxations of candidate slabs, 3 runs (at most 112 atoms): from 17 s (1 face) to 30 s (7 faces) on 16 vCPUs (AMD EPYC), summing to 64 s.", "r²SCAN relaxation in a fixed cell, 3 runs (cell with vacuum): from 13 s (7 atoms, 169 k-points, 3 steps) to 4.3 min (24 atoms, 52 k-points, 7 steps) on 16 vCPUs, summing to 5.0 min.", "r²SCAN relaxation in a fixed cell (9 atoms, 121 k-points, cell with vacuum, 3 steps): 23 s on 4 vCPUs (AMD EPYC).", "r²SCAN single point, 5 runs: from 11 s (1 atom, 10,108 k-points) to 34 s (1 atom, 11,172 k-points) on 4 vCPUs (AMD EPYC), summing to 1.9 min.", "r²SCAN single point, 3 runs: from 21 s (12 atoms, 228 k-points, cell with vacuum) to 44 s (24 atoms, 114 k-points, cell with vacuum) on 16 vCPUs, summing to 91 s.", "Together these used 2.2 vCPU-hours.", "These runs were for 4 cuts of its faces together."]}}